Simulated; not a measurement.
{"formula": "Ca2Pd3Al5", "space_group": "Ibam", "property": "plasma frequency and Fermi velocity", "method": {"name": "r²SCAN", "program": "The DFT code and BoltzTraP2 26.3.1", "known_error": "In our tests on 28 metals, its plasma frequencies missed the measured ones by 13% in the median and were mostly too high, most of all in the magnets Fe and FeSn, at 1.7 and 2.6 times the measured."}, "notes": ["BoltzTraP2 interpolated the bands from 6141 irreducible k-points. The sums over the Fermi surface are at 300 K, without spin–orbit coupling. The plasma frequency is Drude's, unscreened. All electrons are taken to have one mean free path λ, which isn't calculated. Correlations that make electrons heavier are left out."], "values": {"plasma_frequency_eV": 3.46, "rms_fermi_velocity_1e5_m_per_s": 4.55, "resistivity_times_mean_free_path_1e-16_ohm_m2": 20.0, "lowest_plasma_frequency_eV": 3.36, "highest_plasma_frequency_eV": 3.54, "resistivity_times_mean_free_path_along_best_axis_1e-16_ohm_m2": 19.1, "resistivity_times_mean_free_path_along_worst_axis_1e-16_ohm_m2": 21.5}, "structure": {"cell": {"a": 10.187, "b": 12.871, "c": 5.751}, "sites": [["Ca", "8j", 0.2234, 0.3524, 0], ["Pd", "4a", 0, 0, 0.25], ["Pd", "8j", 0.0914, 0.6443, 0], ["Al", "4b", 0.5, 0, 0.25], ["Al", "8g", 0, 0.2076, 0.25], ["Al", "8j", 0.1721, 0.089, 0]], "relaxed_in": "r²SCAN", "starting_structure": "a calculated one from the Alexandria database"}, "ground_state": {"method": "r²SCAN", "program": "dft", "energy_above_hull_meV_per_atom": 63, "magnetic_order": "none"}, "notes_on_the_results": {"notes": ["The plasma frequency is 3.54 eV along c, 3.48 along b and 3.36 along a, with a root mean square of 3.46. On their own k-mesh, these sums have 0.42 states per eV and atom at the Fermi level.", "The resistivity times λ is 19.1 × 10⁻¹⁶ Ω m² along b, 19.5 along c and 21.5 along a, with a harmonic mean of 20.0."]}, "run_times": {"this_property": ["r²SCAN single point with band energies, 19 runs (20 atoms, 135 k-points): from 14 s (bands at 51 k-points) to 2.4 min (bands at 877 k-points) on 16 vCPUs, summing to 20 min.", "BoltzTraP2, band interpolation and Boltzmann transport, 5 runs (20 atoms, 9 bands): from 3 s (51 irreducible k-points) to 22 s (1,976 irreducible k-points) on 4 vCPUs (AMD EPYC), summing to 36 s.", "BoltzTraP2, band interpolation and Boltzmann transport (20 atoms, 9 bands, 6,141 irreducible k-points): 4.3 min on 32 vCPUs (AMD EPYC).", "Together these used 7.8 vCPU-hours."]}}